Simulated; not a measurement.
{"formula": "W3B2", "space_group": "P4/mbm", "property": "optical response and colour of a metal", "method": {"name": "r²SCAN", "program": "dft", "known_error": "In our tests on 21 metals, its reflectance near 633 nm missed the measured one by 4 percentage points in the median, but by 19 to 28 in copper, TiN and AuAl₂, and in an earlier test by 38 in VN."}, "notes": ["The spectrum is that of independent particles, without local fields or spin–orbit coupling. The free electrons' damping isn't calculated, but taken as 0.1 eV. The transitions between bands are smeared by 0.1 eV, and their lifetimes, which would smooth peaks and dips, are left out.", "A reflectance is a flat surface's at normal incidence, and the colour is that of its mirror reflection in daylight. They and ε are means over polarisations. The film is free-standing and has that mean ε, and the sunlight is AM1.5G. The sphere is far smaller than the wavelength, and a value for a range is a mean over photon energy.", "The lowest plasmon is taken as the first energy at which ε₁ rises through zero with an ε₂ under 2, or under 5 if that zero is sharp."], "structure": {"cell": {"a": 6.029, "c": 3.158}, "sites": [["W", "2a", 0, 0, 0], ["W", "4h", 0.1688, 0.6688, 0.5], ["B", "4g", 0.3828, 0.8828, 0]], "relaxed_in": "r²SCAN", "starting_structure": "a calculated one, made by putting other elements into a structure from the Materials Project or the Crystallography Open Database and relaxing it with the learned potential PET-OMat"}, "values": {"unscreened_plasma_energy_of_free_electrons_eV": 6.06, "least_unscreened_plasma_energy_over_polarisations_eV": 5.51, "polarisation_of_plasmon_and_onset": "across c", "lowest_plasmon_eV": null, "interband_onset_eV": null, "reflectance_percent": {"450 nm": 54, "550 nm": 63, "633 nm": 70, "650 nm": 71}, "permittivity_at_633_nm": {"ε1": -16, "ε2": 25}, "interband_ε2": {"0.5 eV": 82, "0.75 eV": 94, "1 eV": 48, "1.25 eV": 35, "1.5 eV": 43, "2 eV": 23, "3 eV": 13, "5 eV": 13}, "plasmonic_quality_−ε1/ε2_at_633_nm": 0.62, "colour_CIELAB": {"L*": 84, "a*": 2, "b*": 8, "C*": 9}, "sunlight_absorbed_by_an_opaque_piece_percent": 32, "daylight_through_a_10_nm_film_percent": 20, "width_of_hyperbolic_range_eV": 0.0, "absorption_of_a_small_sphere_in_water_um2_per_um3": {"400 to 700 nm": 15, "700 to 1350 nm": 3.1}, "mean_interband_ε2_from_800_to_2500_nm": 59}, "ground_state": {"method": "r²SCAN", "program": "dft", "energy_above_hull_meV_per_atom": 34, "magnetic_order": "none"}, "notes_on_the_results": {"notes": ["The free electrons' plasma energy is 6.06 eV (6.3 across c and 5.5 along c). The plasmon is given for light polarised across c, where the crystal conducts best. That polarisation's ε₁ first rises through zero at 3.23 eV, but with an ε₂ of 13 that is too damped to count as a plasmon. That polarisation has no plasmon up to 24 eV.", "For light polarised across c, the ε₂ of the transitions between bands is already over 1 at 0.3 eV, the lowest energy that is looked at, so no onset is given.", "At 633 nm, depending on the polarisation, it reflects 70% across c and 72% along c, a contrast of 3 points by the unrounded values.", "The absorption of a small sphere of it in water has no strong, clear peak between 0.5 and 5 eV, but rises to 38 μm² per μm³ by 5 eV. The sphere's plasmon needs ε₁ near −3.5 and a small ε₂.", "From 4.58 eV to 5.07 eV, ε₁ is negative for one polarisation and positive for another, and that is the widest of several such stretches. But to count as hyperbolic it has to be larger in size than ε₂ in both, and no such range is 0.05 eV wide. Within that stretch it comes nearest at 4.92 eV, where ε is −0.68 + 12i across c and 4.5 + 16i along c."]}, "run_times": {"this_property": ["r²SCAN single point with independent-particle optics (10 atoms, 504 k-points, 68 empty bands): 19 min on 4 vCPUs (Intel Xeon)."]}}